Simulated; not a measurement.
{"formula": "Ba4RhSn", "space_group": "C2/c", "property": "magnetic moments under pressure", "method": {"name": "r²SCAN, from cells of slightly less and more volume with the shape and atoms relaxed, at 0 K", "program": "dft", "known_error": "In our tests of r²SCAN on three strongly magnetic metals, the net moment's fall with pressure was within 12% of the measured one in two of them, but three times too small in YFe₂, and in 29 crystals whose d ln m/d ln V was 1 or more, another meta-GGA found no magnetic order in half, and typically differed by a factor of two in the rest."}, "notes": ["The values leave out spin–orbit coupling."], "caution": "Some of these results are doubtful; see the notes after them.", "structure": {"cell": {"a": 10.266, "b": 14.934, "c": 7.231, "beta": 119.18}, "sites": [["Ba", "8f", 0.1131, 0.166, 0.0756], ["Ba", "8f", 0.212, 0.4326, 0.3135], ["Rh", "4e", 0, 0.998, 0.25], ["Sn", "4e", 0, 0.6328, 0.25]], "relaxed_in": "r²SCAN", "starting_structure": "a calculated one from the Alexandria database"}, "values": {"log_moment_slope_with_log_volume": null, "hydrostatic_bulk_modulus_GPa": 13.6}, "ground_state": {"method": "r²SCAN", "program": "dft", "energy_above_hull_meV_per_atom": 61, "magnetic_order": "ferromagnetic", "kind_of_order_is_decided_in_this_method": false}, "notes_on_the_results": {"notes": ["With 2% less and more volume (steps of 0.02 in ln V), and the shape and atoms relaxed, in the same magnetic order, the pressure changes by +0.29 and −0.26 GPa, which is a bulk modulus of 13.6 GPa. Each 1% of volume changes a by 0.42%, b by 0.25% and c by 0.83%, and the angles too.", "The integral of the spin density's size, which is 0.16 μB per atom, changes by +0.93% when squeezed and by +2.77% when stretched. Those make no single slope, as where the spin state changes. The squeezed side alone gives a d ln m/d ln V of −0.46 and the stretched side 1.39, and neither counts as a result.", "The remaining notes are on the crystal's structure and ground state.", "The magnetic order is undecided, since a rougher run with opposed spins, which are slight within the atomic spheres, ended near or below parallel spins and wasn't followed up. DFT often gives a metal weak moments that the real one lacks, so this one's may not be real."]}, "run_times": {"this_property": ["r²SCAN relaxation in a fixed cell, 9 runs (12 atoms, 192 k-points, spin-polarised): from 65 s (1 step) to 3.0 min (4 steps) on 16 vCPUs (Intel Xeon), summing to 21 min."]}}